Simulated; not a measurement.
{"formula": "C14H20O2S", "space_group": "P1", "property": "Bader charges", "method": {"name": "r²SCAN+rVV10, with Bader's analysis of the density", "program": "our DFT code", "known_error": "In our tests on over 100 crystals, our DFT code's and VASP's mean charges of an element differed by 0.01 e in the median, and by about 0.3 e at most, in perchlorates, where our DFT code's match a calculation with all the electrons."}, "notes": ["Sites are numbered by element in the order of the structure's list, and are given only where an element's atoms differ by 0.05 e or more.", "A Bader charge is not an oxidation state: in a salt it's usually smaller, and in an alloy it also counts how the atoms share the space.", "Our own script averages the atoms' charges, and gives any maximum of the density on a bond between two like atoms of a non-metal or metalloid to those atoms.", "The remaining notes are on the crystal's structure and ground state.", "In a crystal of molecules, the gap in r²SCAN+rVV10 was typically 35 to 45% narrower than by G₀W₀ in our tests."], "caution": "The crystal's structure or ground state is in some doubt; see the notes after the results.", "values": {"mean_charges_e": {"C": 0.0, "H": 0.06, "O": -1.24, "S": 1.3}, "charges_of_unlike_sites_e": {"C1": 0.02, "C2": -0.03, "C3": 0.55, "C4": -0.02, "C5": -0.03, "C6": -0.21, "C7": -0.01, "C8": -0.25, "C9": -0.04, "C10": 0.03, "C11": 0.02, "C12": 0.04, "C13": -0.02, "C14": -0.02, "C15": 0.02, "C16": -0.03, "C17": 0.55, "C18": -0.02, "C19": -0.03, "C20": -0.22, "C21": -0.25, "C22": -0.01, "C23": -0.04, "C24": 0.03, "C25": 0.02, "C26": -0.03, "C27": 0.04, "C28": -0.02, "H1": 0.06, "H2": 0.09, "H3": -0.02, "H4": -0.01, "H5": 0.06, "H6": -0.01, "H7": -0.02, "H8": 0.04, "H9": 0.13, "H10": 0.0, "H11": 0.61, "H12": -0.01, "H13": 0.05, "H14": -0.02, "H15": 0.01, "H16": 0.02, "H17": 0.1, "H18": 0.0, "H19": 0.09, "H20": 0.01, "H21": 0.05, "H22": 0.09, "H23": -0.02, "H24": 0.05, "H25": -0.01, "H26": -0.01, "H27": -0.02, "H28": 0.04, "H29": 0.13, "H30": 0.0, "H31": 0.61, "H32": 0.05, "H33": 0.0, "H34": -0.02, "H35": 0.01, "H36": 0.0, "H37": 0.1, "H38": 0.09, "H39": 0.02, "H40": 0.01, "O1": -1.16, "O2": -1.32, "O3": -1.16, "O4": -1.33}, "mean_basin_volumes_Å3": {"C": 10.2, "H": 6.5, "O": 16.9, "S": 17.3}}, "structure": {"cell": {"a": 5.255, "b": 8.873, "c": 14.431, "alpha": 79.42, "beta": 88.76, "gamma": 88.65}, "sites": [["C", "1a", 0, 0, 0], ["C", "1a", -0.0377, 0.2759, 0.5538], ["C", "1a", 0.0249, 0.1391, 0.137], ["C", "1a", 0.071, 0.7543, 0.4732], ["C", "1a", 0.0979, 0.7931, 0.5613], ["C", "1a", 0.253, 0.6583, 0.4417], ["C", "1a", 0.25, 0.3215, 0.791], ["C", "1a", 0.3238, 0.7745, 0.2585], ["C", "1a", 0.3036, 0.7349, 0.6171], ["C", "1a", 0.3471, 0.4861, 0.9114], ["C", "1a", 0.4193, 0.6404, 0.0397], ["C", "1a", 0.4167, 0.3418, 0.8726], ["C", "1a", 0.4462, 0.774, 0.1767], ["C", "1a", 0.4596, 0.5992, 0.4963], ["C", "1a", 0.5, 0.5009, 0.9976], ["C", "1a", 0.4839, 0.6385, 0.5847], ["C", "1a", 0.5306, 0.6372, 0.1363], ["C", "1a", 0.5574, 0.1065, 0.509], ["C", "1a", 0.5752, 0.1388, 0.5992], ["C", "1a", 0.7432, 0.1601, 0.4417], ["C", "1a", 0.8173, 0.2792, 0.2577], ["C", "1a", 0.7855, 0.813, 0.7917], ["C", "1a", 0.776, 0.2244, 0.6215], ["C", "1a", 0.8556, 0.9823, 0.9124], ["C", "1a", 0.9137, 0.1399, 0.0406], ["C", "1a", 0.94, 0.277, 0.1761], ["C", "1a", 0.9385, 0.8383, 0.8756], ["C", "1a", 0.9487, 0.2426, 0.4635], ["H", "1a", -0.0427, 0.8683, 0.5865], ["H", "1a", 0.0955, 0.2798, 0.4108], ["H", "1a", 0.1417, 0.845, 0.8565], ["H", "1a", 0.0489, 0.3266, 0.8117], ["H", "1a", 0.1191, 0.3425, 0.571], ["H", "1a", 0.2046, 0.0056, 0.9838], ["H", "1a", 0.1435, 0.4842, 0.9305], ["H", "1a", 0.2119, 0.6448, 0.0476], ["H", "1a", 0.2747, 0.879, 0.2846], ["H", "1a", 0.2805, 0.4118, 0.7295], ["H", "1a", 0.3585, 0.1336, 0.1926], ["H", "1a", 0.286, 0.2109, 0.7696], ["H", "1a", 0.3227, 0.7642, 0.6863], ["H", "1a", 0.3711, 0.5874, 0.8559], ["H", "1a", 0.3999, 0.2425, 0.9298], ["H", "1a", 0.4743, 0.3969, 0.0509], ["H", "1a", 0.3999, 0.0423, 0.49], ["H", "1a", 0.4745, 0.7467, -0.0071], ["H", "1a", 0.4953, 0.8847, 0.1345], ["H", "1a", 0.4702, 0.531, 0.1828], ["H", "1a", 0.4304, 0.0974, 0.6517], ["H", "1a", 0.5994, 0.5247, 0.4699], ["H", "1a", 0.6177, 0.3451, 0.8503], ["H", "1a", 0.6438, 0.5932, 0.6282], ["H", "1a", 0.5824, 0.8086, 0.8101], ["H", "1a", 0.7035, 0.5055, 0.9794], ["H", "1a", 0.6507, 0.9776, 0.9292], ["H", "1a", 0.706, 0.1425, 0.0482], ["H", "1a", 0.7671, 0.3843, 0.2829], ["H", "1a", 0.8103, 0.9068, 0.7317], ["H", "1a", 0.8638, 0.6349, 0.1919], ["H", "1a", 0.7876, 0.2507, 0.6917], ["H", "1a", 0.8401, 0.7057, 0.7689], ["H", "1a", 0.8804, 0.0835, 0.8568], ["H", "1a", 0.9205, 0.7396, 0.933], ["H", "1a", 0.9668, 0.2461, -0.007], ["H", "1a", 0.9889, 0.3871, 0.1331], ["H", "1a", 0.9097, 0.7954, 0.4293], ["H", "1a", 0.9731, 0.8965, 0.0536], ["H", "1a", 0.9657, 0.0334, 0.1842], ["O", "1a", 0.2956, 0.1409, 0.1284], ["O", "1a", 0.4271, 0.1018, 0.3152], ["O", "1a", 0.8015, 0.6383, 0.1279], ["O", "1a", 0.9281, 0.6079, 0.3148], ["S", "1a", 0.2131, 0.6035, 0.3297], ["S", "1a", 0.7118, 0.1074, 0.3286]], "relaxed_in": "r²SCAN+rVV10", "starting_structure": "a measured one from the Crystallography Open Database"}, "ground_state": {"method": "r²SCAN+rVV10", "program": "our DFT code", "energy_above_hull_meV_per_atom": 160, "magnetic_order": "none"}, "notes_on_the_results": {"notes": ["The basins leave out 2% of the cell, where the density is under 0.001 electrons per bohr³.", "The remaining notes are on the crystal's structure and ground state.", "The crystal's relaxation moved far from the starting structure.", "Its volume ends 10% smaller than in the measured structure from which it began. The calculation leaves out thermal and zero-point expansion."]}, "run_times": {"this_property": ["Our DFT code, r²SCAN+rVV10 single point with Bader charges (74 atoms, 64 k-points): 43 s on 16 vCPUs (AMD EPYC)."]}}